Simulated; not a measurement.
{"formula": "KSi2P3", "space_group": "C2/c", "property": "relaxed structure and ground state", "method": {"name": "r²SCAN0", "program": "dft", "in_general": "The crystal is relaxed with density functional theory in a plane-wave PAW code, using r²SCAN0, a hybrid of r²SCAN with a quarter of exact exchange, with spin. DFT starts from a learned potential's guess (PET-MAD or PET-OMat) where that lies near the starting structure, and from the starting structure too where the guess goes far. A few collinear magnetic orders are tried wherever a moment survives, and the relaxation keeps the starting symmetry unless such an order lowers it. All this is at 0 K, for perfectly ordered crystals, without zero-point energy, spin–orbit coupling, a Hubbard U or long-range dispersion forces. Here r²SCAN relaxes each crystal first and searches its magnetic orders. r²SCAN0 then relaxes it again on a coarser k-mesh, and its energy is corrected to the usual mesh by the change that r²SCAN shows between the two. In HSE06, where we tested it, that leaves an error of about 2 meV per atom in an insulator, and up to 20 in a metal. Where both functionals give a crystal no moments and a gap of over 0.15 eV, and r²SCAN shows that the coarser mesh displaces its structure, that is corrected in the same way.", "caveats": ["Here k is in the reciprocal axes of the conventional cell. r²SCAN0 is meant for wide gaps. In our tests, those that it put under 5 eV were 0.8 eV too wide on average."]}, "structure": {"cell": {"a": 10.143, "b": 10.143, "c": 21.103, "beta": 96.92}, "sites": [["K", "8f", 0.0791, 0.1881, 0.0674], ["K", "8f", 0.1703, 0.4374, 0.4325], ["Si", "4e", 0, 0.0609, 0.25], ["Si", "4e", 0, 0.5652, 0.25], ["Si", "8f", 0.031, 0.187, 0.8737], ["Si", "8f", 0.2191, 0.437, 0.6268], ["Si", "8f", 0.2478, 0.1869, 0.75], ["P", "8f", 0.0787, 0.3123, 0.5643], ["P", "8f", 0.1025, 0.4317, 0.1855], ["P", "8f", 0.1151, 0.0553, 0.6841], ["P", "8f", 0.1349, 0.1943, 0.3146], ["P", "8f", 0.1482, 0.3186, 0.8159], ["P", "8f", 0.172, 0.0617, 0.9357]], "relaxed_in": "r²SCAN0", "starting_structure": "a measured one from the Crystallography Open Database", "before_relaxation": {"space_group": "C2/c", "cell": {"a": 10.133, "b": 10.138, "c": 21.118, "beta": 96.88}, "sites": [["K", "8f", 0.079, 0.1879, 0.067], ["K", "8f", 0.1706, 0.4373, 0.433], ["Si", "4e", 0, 0.061, 0.25], ["Si", "4e", 0, 0.564, 0.25], ["Si", "8f", 0.031, 0.1875, 0.8736], ["Si", "8f", 0.2192, 0.4375, 0.6266], ["Si", "8f", 0.2484, 0.1877, 0.75], ["P", "8f", 0.0787, 0.3125, 0.5639], ["P", "8f", 0.1013, 0.4301, 0.1847], ["P", "8f", 0.1156, 0.0556, 0.6838], ["P", "8f", 0.134, 0.1953, 0.3153], ["P", "8f", 0.1488, 0.3195, 0.8164], ["P", "8f", 0.1718, 0.0623, 0.9361]]}}, "values": {"volume_Å3_per_atom": 22.45, "density_g_per_cm3": 2.32, "formation_energy_eV_per_atom": -0.456, "band_gap_eV": 2.48, "least_direct_gap_eV": 2.58, "magnetic_order": "none"}, "measured": ["Measured at an unlisted temperature: a = 10.133 Å, b = 10.138 Å, c = 21.118 Å and β = 96.88° (Feng et al., Journal of Solid State Chemistry, 2013; COD 1562574). The relaxed volume is 0.1% larger. In the measured cell, the relaxed fractional coordinates put every atom within 0.03 Å of its measured place."], "notes_on_the_results": {"notes": ["Relaxed KSi₂P₃: space group C2/c, 48 atoms in the primitive cell, 22.45 Å³ per atom, 2.32 g/cm³", "Neighbours: K1 and K2 have 8 P at 3.29 to 3.59 Å and 2 K at 3.58 to 3.59 Å. Si1, Si2, Si4 and Si5 have 4 P at 2.22 to 2.26 Å [SiP₄ tetrahedron, angles 105 to 117°]. Si3 has 4 P (2 at 2.22 and 2 at 2.24 Å) [SiP₄ tetrahedron, angles 108 to 115°]. P1 and P6 have 2 Si at 2.22 Å (108° apart) and 4 K at 3.29 to 3.59 Å. P2, P3, P4 and P5 have 3 Si at 2.24 to 2.26 Å and 2 K at 3.47 to 3.50 Å. The shortest Si–Si distance is 3.56 Å.", "Formation energy: −0.456 eV per atom, from bcc K (space group Im-3m), Si (space group Fd-3m) and black P (space group Cmce; measured enthalpies usually start from red P or else from white P, which lies higher).", "Magnetism: no moments.", "r²SCAN had relaxed the crystal to 22.62 Å³ per atom.", "Band gap (r²SCAN0): 2.48 eV, indirect, from a point near k = (0.27, 0.27, 0) to Γ. At their nearest, the two edges' k-points lie 0.23 Å⁻¹ apart. The least direct gap is 2.58 eV, at Γ. On this structure r²SCAN's gap is 1.20 eV, and its least direct gap is 1.31 eV. Here k is in the reciprocal axes of the conventional cell. r²SCAN0 is meant for wide gaps. In our tests, those that it put under 5 eV were 0.8 eV too wide on average."]}, "run_times": {"this_calculation": ["The learned potential PET-MAD, first guess at the structure, which DFT may not use (48 atoms): 13 s on 4 vCPUs (AMD EPYC).", "r²SCAN single point, 4 runs (48 atoms): from 9 s (9 k-points) to 51 s (64 k-points) on 16 vCPUs (AMD EPYC), summing to 96 s.", "r²SCAN relaxation (48 atoms, 15 k-points, 5 steps): 17 s on 16 vCPUs (AMD EPYC).", "r²SCAN0 relaxation (48 atoms, 9 k-points, 5 steps): 1.9 min on 32 vCPUs (AMD EPYC).", "r²SCAN single point with band energies, 3 runs (48 atoms, 15 k-points): from 16 s (bands at 25 k-points) to 33 s (bands at 41 k-points) on 16 vCPUs, summing to 73 s.", "r²SCAN0 single point with band energies (48 atoms, 9 k-points, bands at 1 k-point): 40 s on 32 vCPUs (AMD EPYC).", "Together these used 2.2 vCPU-hours."]}}